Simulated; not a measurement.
{"material": "amorphous SiO₂/largely crystalline HfO₂ with an oxide layer of 50% La and 50% Na", "family": "dipole layers between amorphous silica and largely crystalline hafnia", "design": {"dopant": "Na", "codopant": "La", "share": 50}, "added_cations_1e14_per_cm2": {"La": 3.63, "Na": 3.63}, "method": "Learned potentials made this structure. NEP89 quenched the two films, and PET-MAD relaxed them, and then, with every mass set to 25 u, melted the middle of the stack at 5000 K, held it at 3200 K for 4.5 ps, cooled it to 1400 K in 9 ps and then to 100 K, and relaxed it. r²SCAN at 500 eV (PAW, Γ point, dipole correction) then relaxed it for up to 12 steps, towards 0.12 eV/Å. Atoms tagged 0 stayed where the potentials put them, and those tagged 2 moved as one body. The undoped stacks' and crystalline oxides' values were calculated beforehand in the DFT code, with the same PAW files. A threshold shift is the vacuum step of a blank, which is the same stack with a layer of HfO₂, less this stack's.", "check_against_measurements": "This method missed its check: for six elements, differences between mean shifts were 0.32 V off, where 0.25 was allowed and predicting no change gives 0.44. That supports a large change's direction, and not its size. The other quantities are unchecked. No measured shift was compared for Na.", "limits": "There is no silicon channel, gate metal or fixed charge, and the layer was put at the interface by hand. The potentials have no explicit long-range electrostatics. PET-MAD's energies favour large dipoles more than r²SCAN's do, so it probably exaggerates differences between layers. The slab's free faces can set its gap. The melt's height is fixed by an assumed volume for each oxide, which the added thickness mostly repeats.", "note": "This is one small glass. Its step scatters from glass to glass by 0.6 to 1.2 V, depending on the layer, so only the mean of many is a prediction. A state's shares are as the DFT code divides it among the atoms, and another division would give other shares.", "zero_of_the_shifts": "The blank only adds HfO₂ to HfO₂, which should shift nothing, yet its vacuum step lies 0.26 ± 0.05 V from that of the stack with no layer, for an unknown cause. So the zero of these shifts is unsure by about that much, and those from the blank were mostly more negative than the measured ones.", "threshold_shift_of_all_cells_V": {"mean": -1.167, "standard_error": 0.083, "cells": 125, "mean_from_the_stack_with_no_layer": -0.897}, "r2SCAN": {"vacuum_step_hafnia_less_silica_eV": 0.751, "slab_gap_eV": 3.325, "highest_filled_state_shares": {"O": 0.95, "Si": 0.0, "Hf": 0.05, "Na": 0.0, "La": 0.0}, "lowest_empty_state_shares": {"O": 0.68, "Si": 0.27, "Hf": 0.0, "Na": 0.04, "La": 0.0}, "threshold_shift_V": -1.75, "largest_force_left_eV_per_angstrom": 0.098, "dopants": {"La": {"effective_coordination_number": 5.33, "oxygen_bond_angstrom": 2.433, "share_of_its_oxygens_on_Si": 0.29, "share_of_its_oxygens_on_Hf": 0.76}, "Na": {"effective_coordination_number": 4.09, "oxygen_bond_angstrom": 2.38, "share_of_its_oxygens_on_Si": 0.53, "share_of_its_oxygens_on_Hf": 0.47}}, "Si_O_Si_bridges": 45, "oxygens_on_one_Si": 6, "O_O_bonds": 0}, "structure_from_the_learned_potentials": {"cell_angstrom": [10.5, 10.5, 29.0], "elements": "O O Si Si Si Si O Si O O O Si O O O O O O O O Si Si Si Si O O O O O O O Si O O O O O O Si O Si O O O Si Si Si Si O O Si Si Si O O O Si O O O O O O Si Si Si O O O O O O Hf O O O Hf O Hf O O Hf Hf O Hf O O O O Hf O Hf Hf O O O O O O O O O O O O O O O O Hf O O Hf Hf O Hf O O O O Hf Hf Hf O Hf Hf Hf Hf O O O O O O Hf O O O O Hf Hf O O Hf O Na La La Na La O Na O Na La O O O O O", "tags": "0100001111100111010100100100001000100110110110111110111110110001001100001121112222212221222111221122212121111112122221121212122112112221121121211111111111111111", "positions_angstrom": [[1.488, 1.186, 7.006], [3.611, 1.44, 10.009], [5.208, 3.607, 6.35], [2.001, 6.512, 8.571], [0.108, 1.765, 7.701], [2.524, 10.424, 6.78], [8.342, 2.444, 11.245], [10.037, 4.995, 10.847], [5.552, 2.194, 11.565], [3.998, 0.33, 12.447], [8.998, 4.94, 12.036], [10.142, 4.735, 8.0], [2.964, 9.984, 8.299], [10.356, 8.79, 9.768], [4.653, 9.563, 10.288], [8.647, 8.718, 13.318], [0.076, 7.246, 5.207], [0.772, 3.344, 13.807], [6.92, 10.474, 6.219], [6.181, 9.231, 12.427], [5.449, 0.636, 6.553], [6.545, 5.991, 6.492], [6.857, 3.149, 11.292], [3.738, 6.014, 6.215], [5.057, 3.62, 7.967], [0.805, 4.015, 11.174], [7.717, 6.801, 5.736], [5.443, 2.107, 5.873], [2.614, 6.814, 5.382], [1.752, 9.341, 5.848], [2.152, 7.306, 9.962], [5.653, 4.68, 9.03], [9.348, 0.839, 7.191], [1.266, 7.563, 7.575], [7.928, 8.216, 10.752], [9.539, 5.99, 7.18], [3.376, 6.123, 7.8], [3.804, 8.203, 12.503], [1.175, 2.92, 12.353], [9.103, 8.836, 6.321], [4.676, 9.433, 11.921], [10.465, 1.805, 9.337], [10.342, 3.314, 7.22], [8.876, 0.121, 10.643], [7.762, 5.332, 12.968], [9.23, 7.217, 6.136], [4.007, 1.71, 11.592], [7.495, 8.261, 12.342], [4.522, 5.078, 10.063], [9.37, 4.56, 9.423], [9.599, 1.546, 10.727], [4.172, 0.146, 9.178], [2.373, 7.955, 13.304], [8.333, 5.293, 14.462], [10.446, 6.531, 10.903], [2.807, 2.665, 12.119], [0.801, 7.854, 10.712], [7.96, 9.428, 8.416], [0.271, 1.568, 11.897], [6.796, 3.847, 9.858], [6.523, 4.466, 5.924], [3.907, 4.44, 5.787], [3.986, 0.092, 6.033], [8.764, 9.227, 9.833], [1.427, 7.761, 5.958], [8.323, 10.082, 6.989], [6.697, 4.15, 12.583], [2.238, 6.388, 13.538], [5.176, 6.732, 6.025], [1.083, 5.178, 8.611], [6.45, 5.825, 8.142], [5.37, 0.556, 8.172], [7.682, 1.445, 19.647], [3.133, 5.87, 17.505], [7.518, 4.255, 21.971], [2.308, 5.488, 20.129], [9.875, 1.424, 16.851], [1.388, 8.071, 18.568], [7.518, 8.036, 23.35], [0.523, 6.789, 21.769], [4.018, 4.261, 21.981], [5.768, 5.372, 22.254], [4.016, 8.039, 23.356], [5.76, 5.776, 20.118], [5.768, 0.128, 22.263], [0.518, 4.26, 21.98], [9.268, 1.49, 23.743], [8.192, 0.685, 17.845], [2.267, 1.495, 23.75], [4.018, 2.791, 23.374], [5.768, 1.492, 23.74], [0.172, 8.974, 19.771], [7.422, 6.718, 19.63], [1.905, 10.434, 20.188], [2.268, 9.187, 23.787], [2.268, 3.94, 23.793], [0.876, 2.64, 17.887], [0.535, 5.191, 17.644], [9.264, 3.935, 23.792], [0.521, 9.514, 21.97], [4.01, 1.542, 21.787], [6.162, 8.153, 18.745], [2.266, 6.745, 23.734], [5.816, 0.34, 19.97], [7.516, 1.537, 21.785], [10.366, 8.466, 16.006], [9.392, 2.654, 19.566], [8.952, 8.171, 19.152], [5.996, 3.362, 16.032], [7.399, 4.712, 16.122], [5.871, 5.986, 16.088], [4.006, 6.79, 21.77], [2.17, 4.319, 18.59], [0.52, 8.037, 23.355], [5.77, 9.183, 23.782], [2.268, 0.133, 22.268], [7.518, 9.51, 21.964], [4.166, 1.055, 18.005], [9.451, 0.177, 20.252], [4.016, 9.514, 21.971], [1.54, 9.215, 16.819], [0.518, 2.79, 23.375], [4.479, 2.139, 19.594], [9.269, 6.74, 23.722], [0.778, 1.531, 19.685], [9.268, 5.371, 22.254], [2.268, 5.377, 22.259], [5.178, 9.822, 17.966], [6.351, 2.847, 19.398], [5.771, 3.937, 23.793], [7.971, 5.671, 17.838], [3.533, 8.918, 17.412], [5.766, 6.743, 23.721], [0.52, 1.542, 21.788], [7.518, 2.788, 23.371], [2.417, 2.699, 19.934], [1.08, 0.542, 15.89], [9.267, 9.18, 23.78], [0.298, 10.421, 18.166], [9.47, 4.391, 18.501], [9.269, 0.127, 22.263], [4.066, 3.65, 18.215], [7.516, 6.784, 21.767], [4.448, 4.662, 16.51], [8.972, 0.647, 15.285], [2.871, 1.842, 16.276], [3.754, 7.164, 19.332], [8.234, 8.831, 16.924], [6.837, 1.343, 15.716], [1.107, 5.172, 15.194], [8.908, 3.335, 16.762], [4.432, 5.886, 12.123], [9.074, 5.477, 20.141], [2.848, 3.675, 9.458], [10.434, 10.065, 13.972], [6.26, 9.833, 16.397], [6.987, 6.718, 12.626], [2.962, 4.008, 15.436], [1.238, 8.511, 12.134], [2.11, 8.876, 14.586]]}, "structure_after_r2SCAN": {"cell_angstrom": [10.5, 10.5, 29.0], "elements": "O O Si Si Si Si O Si O O O Si O O O O O O O O Si Si Si Si O O O O O O O Si O O O O O O Si O Si O O O Si Si Si Si O O Si Si Si O O O Si O O O O O O Si Si Si O O O O O O Hf O O O Hf O Hf O O Hf Hf O Hf O O O O Hf O Hf Hf O O O O O O O O O O O O O O O O Hf O O Hf Hf O Hf O O O O Hf Hf Hf O Hf Hf Hf Hf O O O O O O Hf O O O O Hf Hf O O Hf O Na La La Na La O Na O Na La O O O O O", "tags": "0100001111100111010100100100001000100110110110111110111110110001001100001121112222212221222111221122212121111112122221121212122112112221121121211111111111111111", "positions_angstrom": [[1.488, 1.186, 7.006], [3.573, 1.421, 10.004], [5.208, 3.607, 6.35], [2.001, 6.512, 8.571], [0.108, 1.765, 7.701], [2.524, 10.424, 6.78], [8.298, 2.344, 11.177], [10.033, 4.967, 10.835], [5.514, 2.155, 11.515], [4.008, 0.292, 12.434], [8.946, 4.87, 11.967], [10.142, 4.735, 8.0], [2.964, 9.984, 8.299], [10.326, 8.68, 9.685], [4.676, 9.56, 10.262], [8.628, 8.484, 13.246], [0.076, 7.246, 5.207], [0.579, 3.357, 13.734], [6.92, 10.474, 6.219], [6.196, 9.176, 12.382], [5.449, 0.636, 6.553], [6.545, 5.991, 6.492], [6.835, 3.089, 11.264], [3.738, 6.014, 6.215], [5.057, 3.62, 7.967], [0.791, 3.963, 11.121], [7.717, 6.801, 5.736], [5.443, 2.107, 5.873], [2.614, 6.814, 5.382], [1.752, 9.341, 5.848], [2.158, 7.292, 9.954], [5.653, 4.68, 9.03], [9.348, 0.839, 7.191], [1.266, 7.563, 7.575], [7.89, 8.132, 10.676], [9.539, 5.99, 7.18], [3.376, 6.123, 7.8], [3.804, 8.172, 12.433], [1.114, 2.894, 12.348], [9.103, 8.836, 6.321], [4.69, 9.403, 11.895], [10.445, 1.765, 9.326], [10.342, 3.314, 7.22], [8.938, 0.014, 10.677], [7.723, 5.271, 12.911], [9.23, 7.217, 6.136], [3.97, 1.675, 11.595], [7.452, 8.137, 12.266], [4.531, 5.085, 10.071], [9.357, 4.569, 9.402], [9.59, 1.476, 10.717], [4.172, 0.146, 9.178], [2.36, 7.974, 13.219], [8.283, 5.296, 14.4], [10.476, 6.487, 10.954], [2.752, 2.616, 12.119], [0.79, 7.821, 10.683], [7.96, 9.428, 8.416], [0.26, 1.522, 11.871], [6.79, 3.833, 9.849], [6.523, 4.466, 5.924], [3.907, 4.44, 5.787], [3.986, 0.092, 6.033], [8.758, 9.158, 9.819], [1.427, 7.761, 5.958], [8.323, 10.082, 6.989], [6.695, 4.037, 12.59], [2.158, 6.414, 13.408], [5.176, 6.732, 6.025], [1.083, 5.178, 8.611], [6.45, 5.825, 8.142], [5.37, 0.556, 8.172], [7.379, 1.25, 19.423], [2.837, 5.647, 17.206], [7.242, 4.082, 21.734], [2.058, 5.304, 19.888], [9.592, 1.265, 16.675], [1.192, 7.945, 18.396], [7.242, 7.863, 23.112], [0.247, 6.616, 21.531], [3.742, 4.088, 21.743], [5.492, 5.199, 22.017], [3.74, 7.866, 23.118], [5.493, 5.614, 19.856], [5.492, -0.046, 22.025], [0.242, 4.087, 21.743], [8.992, 1.317, 23.505], [7.896, 0.489, 17.622], [1.991, 1.322, 23.513], [3.742, 2.618, 23.136], [5.492, 1.319, 23.503], [-0.104, 8.781, 19.567], [7.169, 6.545, 19.396], [1.634, 10.27, 19.949], [1.992, 9.014, 23.549], [1.992, 3.766, 23.556], [0.572, 2.499, 17.689], [0.256, 5.037, 17.44], [8.988, 3.762, 23.554], [0.245, 9.341, 21.733], [3.734, 1.369, 21.55], [5.952, 7.987, 18.503], [1.99, 6.572, 23.496], [5.538, 0.138, 19.717], [7.24, 1.364, 21.548], [10.355, 8.252, 15.769], [9.093, 2.452, 19.314], [8.725, 7.96, 18.855], [5.774, 3.16, 15.814], [7.164, 4.528, 15.895], [5.633, 5.779, 15.716], [3.73, 6.617, 21.532], [1.906, 4.127, 18.373], [0.244, 7.864, 23.118], [5.494, 9.01, 23.544], [1.992, -0.04, 22.03], [7.242, 9.337, 21.726], [3.864, 0.794, 17.748], [9.167, -0.019, 20.015], [3.74, 9.341, 21.733], [1.394, 9.118, 16.693], [0.242, 2.617, 23.137], [4.177, 1.898, 19.329], [8.993, 6.567, 23.485], [0.494, 1.352, 19.479], [8.992, 5.198, 22.017], [1.992, 5.204, 22.022], [4.994, 9.619, 17.691], [6.038, 2.64, 19.166], [5.495, 3.764, 23.555], [7.658, 5.44, 17.621], [3.364, 8.662, 17.206], [5.49, 6.57, 23.483], [0.244, 1.369, 21.55], [7.242, 2.615, 23.133], [2.14, 2.51, 19.704], [0.86, 0.45, 15.732], [8.991, 9.007, 23.543], [0.01, 10.229, 17.945], [9.195, 4.198, 18.275], [8.993, -0.046, 22.026], [3.749, 3.391, 17.916], [7.24, 6.611, 21.529], [4.227, 4.469, 16.253], [8.755, 0.386, 15.116], [2.633, 1.773, 16.048], [3.527, 6.976, 19.111], [8.079, 8.664, 16.627], [6.603, 1.134, 15.467], [0.996, 5.248, 15.127], [8.633, 3.133, 16.53], [4.418, 5.84, 12.216], [8.809, 5.288, 19.898], [2.79, 3.717, 9.681], [10.362, 9.952, 13.848], [6.063, 9.588, 16.104], [6.892, 6.603, 12.486], [2.832, 3.916, 15.061], [1.245, 8.568, 12.038], [2.107, 8.922, 14.47]]}, "run_times": ["melt and quench of 2 cells with the learned potential PET-MAD, 64 runs (160 atoms): 2,275 to 6,032 s each on 4 vCPUs (AMD EPYC, Intel Xeon).", "r²SCAN relaxation, 125 runs (160 atoms): 146 to 963 s each on 16 vCPUs (AMD EPYC, Intel Xeon).", "HSE06 single point, 4 runs (160 atoms): 442 to 851 s each on 16 vCPUs (AMD EPYC, Intel Xeon)."]}